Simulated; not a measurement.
{"formula": "Sr2GaGe6", "space_group": "C2/m", "property": "Bader charges", "method": {"name": "r²SCAN, with Bader's analysis of the density", "program": "our DFT code", "known_error": "In our tests on over 100 crystals, our DFT code's and VASP's mean charges of an element differed by 0.01 e in the median, and by about 0.3 e at most, in perchlorates, where our DFT code's match a calculation with all the electrons."}, "notes": ["Sites are numbered by element in the order of the structure's list, and are given only where an element's atoms differ by 0.05 e or more.", "A Bader charge is not an oxidation state: in a salt it's usually smaller, and in an alloy it also counts how the atoms share the space.", "Our own script averages the atoms' charges, and gives any maximum of the density on a bond between two like atoms of a non-metal or metalloid to those atoms.", "Electrons between the atoms, as in an electride, count as an atom's unless the density has a maximum there."], "structure": {"cell": {"a": 8.189, "b": 9.138, "c": 11.256, "beta": 100.81}, "sites": [["Sr", "8j", 0.0843, 0.2484, 0.3341], ["Ga", "4i", 0.1973, 0, 0.7988], ["Ge", "4i", 0.0696, 0, 0.1067], ["Ge", "4i", 0.1451, 0, 0.563], ["Ge", "4i", 0.3607, 0, 0.4313], ["Ge", "4i", 0.4852, 0, 0.1071], ["Ge", "8j", 0.2227, 0.2911, 0.8916]], "relaxed_in": "r²SCAN", "starting_structure": "a calculated one from the Alexandria database"}, "values": {"mean_charges_e": {"Sr": 1.36, "Ga": 0.13, "Ge": -0.47}, "charges_of_unlike_sites_e": {"Ge1": -0.25, "Ge2": -0.9, "Ge3": -0.83, "Ge4": -0.25, "Ge5": -0.31}, "mean_basin_volumes_Å3": {"Sr": 19.1, "Ga": 18.9, "Ge": 25.0}}, "ground_state": {"method": "r²SCAN", "program": "our DFT code", "energy_above_hull_meV_per_atom": 62, "magnetic_order": "none"}, "run_times": {"this_property": ["Our DFT code, r²SCAN single point with Bader charges (18 atoms, 240 k-points): 25 s on 16 vCPUs (AMD EPYC)."]}}